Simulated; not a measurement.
{"material": "amorphous La₂O₃", "defect": "Gd in place of La", "method": "These results are calculated by density functional theory, in the hybrid HSE06 unless a key names another functional. The film is modelled by 6 periodic cells, with no surface, which were chosen from 9 for a low energy and a wide gap. First the learned potential PET-MAD-S 1.6 quenched them from the melt at about 400 K/ps, with springs to keep hot anions from pairing. r²SCAN then aged each by keeping whichever of over 100 local disturbances lowered it, and r²SCAN+rVV10 relaxed it to zero stress. Plain r²SCAN then relaxed its atoms once more. Each site is a random La atom of a cell. The film only relaxes about the defect, and isn't melted or annealed with it, so an impurity that was there during growth may be bonded otherwise. Our plane-wave PAW DFT code relaxed each charge at fixed volume and spin, first in r²SCAN (500 eV) from distorted starts and from the neighbouring charges' structures, and then in HSE06 (450 eV) from the best of those, at Γ. Spin–orbit coupling and zero-point motion are left out. Charged cells have Kumagai and Oba's correction, and vertical levels that of Gake et al., both in our own code, with the film's dielectric constants from perturbation theory in r²SCAN, at Γ in one to three of its cells.", "known_error": "In our tests, mostly on vacancies, H and main-group guests in oxides and nitrides, a site's thermodynamic level in HSE06 moved by 0.05 eV in VASP at the same structures (root mean square), by 0.2 in a cell four times as large, and by 0.2 with 60% more starts, which moved a mean of six sites by 0.1. Most hardly moved, and a few by 1 eV or more. Those starts moved HSE06's vertical levels by 0.4 eV, and formation energies in both HSE06 and r²SCAN by 0.2, apart from two sites in Si₃N₄. Where we compared them, HSE06's gaps of such cells lay from about 1.5 eV under measured ones (SiO₂ and AlN) to about 1 over (Nb₂O₅), so whether a level near an edge is in a real film's gap isn't settled.", "check_against_measurements": "In HSE06, eleven vertical levels in amorphous oxides were 0.9 eV from measured absorption, photoemission and detrapping energies (root mean square), which misses our bar of 0.6, though an absorption also has the attraction that these leave out. The error in a change was 1.2 eV, against 2.1 for predicting none. HSE06's thermodynamic levels in two silicate glasses failed against redox potentials in melts: under 80% of pairs were in order, and changes were worse than predicting none. A melt compensates each charge and these cells don't, and the errors follow the defect's charge, by about 1 eV for each unit.", "warnings": ["Where a relaxed state has an unpaired hole on the film's anions, its spin was only tried parallel to the 4f shell's."], "definitions": "A level is the Fermi level at which two relaxed charges are equal in energy, whatever barrier lies between them. A vertical level keeps the atoms of its first charge, and has no attraction between electron and hole. Each method's edges are its own highest filled and lowest empty levels of the same cell with nothing added. They can be tail states, and they and the film's own traps can lie on the miscoordinated atoms that a fast quench leaves. U is the level at which a charge gains an electron less that at which it loses one. It is given only at sites where every carrier is on or beside the defect, and the spin on the Gd changes in both steps with no bond between anions made or broken, so its mean needn't be the difference of the mean levels. A carrier counts as spread if under about half of it lies in a sphere of 15 atoms' volume. So small a cell can't hold a shallow, hydrogen-like state. A state with no unpaired electron is spin-restricted. Each method has its own state of each charge, which is the lowest that it found, except that one with a spread carrier has to be 0.7 eV lower to count, and one with a carrier trapped elsewhere 0.5 eV. Charges that weren't tried can be lower, as the film itself can trap further carriers. A bond is any contact within 0.45 Å of the covalent radii's sum that no third atom bridges at over 80°. Formation energies have the Fermi level at the method's own valence edge, and exchange atoms with hcp Gd and double hcp La. They leave out what the glass itself gained, where undoing the defect shows a gain. If the Gd held all the change, its formal valence would be the charge plus 3.", "charges_tried": ["+1", "0", "−1"], "sites": 6, "levels": [{"charges": "+1/0", "above_valence_edge_in_hse06_ev": {"mean": 0.64, "standard_deviation": 0.27, "sites": 6}, "below_conduction_edge_in_hse06_ev": {"mean": 4.11, "standard_deviation": 0.29, "sites": 6}, "above_valence_edge_by_site_in_hse06_ev": [0.88, 0.38, 0.26, 0.67, 0.74, 0.94], "above_valence_edge_where_all_carriers_are_on_or_beside_the_defect_in_hse06_ev": {"mean": 0.58, "standard_deviation": 0.26, "sites": 5}, "above_valence_edge_in_r2scan_ev": {"mean": 0.08, "standard_deviation": 0.17, "sites": 6}, "notes_on_hse06": ["At 5 of the 6 sites the spin changes on the atoms beside the Gd, and hardly on the Gd itself.", "At 1 of the 6 sites a carrier lies mainly on the film's atoms beyond the defect's first neighbours at charge +1, in a trap that the film has anyway or that the defect made."]}, {"charges": "0/−1", "above_valence_edge_in_hse06_ev": {"mean": 4.03, "standard_deviation": 0.14, "sites": 6}, "below_conduction_edge_in_hse06_ev": {"mean": 0.73, "standard_deviation": 0.15, "sites": 6}, "above_valence_edge_by_site_in_hse06_ev": [4.21, 3.83, 4.12, 4.14, 3.94, 3.95], "above_valence_edge_in_r2scan_ev": {"mean": 3.29, "standard_deviation": 0.12, "sites": 6}, "notes_on_hse06": ["At all 6 sites a carrier lies mainly on the film's atoms beyond the defect's first neighbours at charge −1, in a trap that the film has anyway or that the defect made."]}], "vertical_levels": [{"from_charge": "+1", "to_charge": "0", "above_valence_edge_in_hse06_ev": {"mean": 2.37, "standard_deviation": 0.3, "sites": 5}, "below_conduction_edge_in_hse06_ev": {"mean": 2.41, "standard_deviation": 0.28, "sites": 5}, "above_valence_edge_by_site_in_hse06_ev": [2.64, 2.09, 2.02, 2.46, 2.67, null], "notes_on_hse06": ["At 1 of the 6 sites there is no value, as a carrier lay away from the defect, the orbital nearest the gap wasn't the defect's, the changed state wasn't found on it, or a calculation failed. The mean leaves such sites out."]}, {"from_charge": "0", "to_charge": "+1", "above_valence_edge_in_hse06_ev": {"mean": -0.23, "sites": 1}, "below_conduction_edge_in_hse06_ev": {"mean": 5.15, "sites": 1}, "above_valence_edge_by_site_in_hse06_ev": [-0.23, null, null, null, null, null], "notes_on_hse06": ["At 1 of the 6 sites it lies within the valence band.", "At 5 of the 6 sites there is no value, as a carrier lay away from the defect, the orbital nearest the gap wasn't the defect's, the changed state wasn't found on it, or a calculation failed. The mean leaves such sites out."]}], "states_in_hse06": [{"charge": "+1", "sites_by_where_its_carriers_lie": {"on or beside the defect": 5, "some trapped elsewhere in the film": 1}, "sites_where_it_is_the_lowest_of_the_charges_tried_somewhere_in_the_gap": 6, "sites_by_unpaired_electrons": {"8": 6}, "sites_by_element_with_most_spin": {"Gd": 6}, "the_guests_spin_and_bonds_are_of": "the 5 of these sites with no carrier elsewhere", "spin_on_the_added_Gd_where_the_state_has_unpaired_electrons": {"mean": 6.98, "standard_deviation": 0.01, "sites": 5}, "bonds_of_the_added_Gd": {"O": {"mean_number": 5.8, "mean_length_angstrom": 2.34}}, "formation_energy_in_r2scan_ev": {"mean": -0.16, "standard_deviation": 0.15, "sites": 6}}, {"charge": "0", "sites_by_where_its_carriers_lie": {"on or beside the defect": 6}, "sites_where_it_is_the_lowest_of_the_charges_tried_somewhere_in_the_gap": 6, "sites_by_unpaired_electrons": {"7": 6}, "sites_by_element_with_most_spin": {"Gd": 6}, "spin_on_the_added_Gd_where_the_state_has_unpaired_electrons": {"mean": 6.99, "standard_deviation": 0.01, "sites": 6}, "bonds_of_the_added_Gd": {"O": {"mean_number": 5.8, "mean_length_angstrom": 2.34}}, "formation_energy_in_r2scan_ev": {"mean": -0.07, "standard_deviation": 0.15, "sites": 6}}, {"charge": "−1", "sites_by_where_its_carriers_lie": {"some trapped elsewhere in the film": 6}, "sites_where_it_is_the_lowest_of_the_charges_tried_somewhere_in_the_gap": 6, "sites_by_unpaired_electrons": {"8": 6}, "sites_by_element_with_most_spin": {"Gd": 6}, "spin_on_the_added_Gd_where_the_state_has_unpaired_electrons": {"mean": 7.07, "standard_deviation": 0.13, "sites": 6}, "bonds_of_the_added_Gd": {"O": {"mean_number": 5.7, "mean_length_angstrom": 2.34}}, "formation_energy_in_r2scan_ev": {"mean": 3.21, "standard_deviation": 0.21, "sites": 6}}], "film": {"cells": 6, "atoms_in_a_cell": {"La": 42, "O": 63}, "atoms_of_all_its_cells_by_number_of_bonds_in_r2scan": {"La": {"5": 21, "6": 139, "7": 86, "8": 6}, "O": {"3": 15, "4": 277, "5": 82, "6": 4}}, "density_in_r2scan_rvv10_g_per_cm3": 6.2, "static_dielectric_constant_in_r2scan": 27.33, "electronic_dielectric_constant_in_r2scan": 4.31, "gap_in_hse06_ev": 4.76, "gap_in_r2scan_ev": 3.74, "cells_found_to_trap_one_hole_stably_with_nothing_added_in_hse06": "6 of 6", "level_of_that_hole_above_valence_edge_in_hse06_ev": {"mean": 0.87, "standard_deviation": 0.08, "sites": 6}, "cells_found_to_trap_one_electron_stably_with_nothing_added_in_hse06": "6 of 6", "level_of_that_electron_above_valence_edge_in_hse06_ev": {"mean": 4.09, "standard_deviation": 0.18, "sites": 6}}, "run_times": ["a batch of r²SCAN relaxations in our DFT code, 99 runs (105 atoms): 15 to 1,055 s each on 16 vCPUs (AMD EPYC).", "a batch of HSE06 relaxations in our DFT code, 32 runs (105 atoms): 46 to 2,058 s each on 16 vCPUs (AMD EPYC).", "a batch of HSE06 single points in our DFT code, 5 runs (105 atoms): 129 to 339 s each on 16 vCPUs (AMD EPYC)."]}